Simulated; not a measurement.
{"formula": "Ru2CrAl", "space_group": "P4/mmm", "property": "plasma frequency and Fermi velocity", "method": {"name": "r²SCAN", "program": "The DFT code and BoltzTraP2 26.3.1", "known_error": "In our tests on 28 metals, its plasma frequencies missed the measured ones by 13% in the median and were mostly too high, most of all in the magnets Fe and FeSn, at 1.7 and 2.6 times the measured."}, "notes": ["BoltzTraP2 interpolated the bands from 1183 irreducible k-points. The sums over the Fermi surface are at 300 K, without spin–orbit coupling. The plasma frequency is Drude's, unscreened. All electrons are taken to have one mean free path λ, which isn't calculated. Correlations that make electrons heavier are left out.", "These are the figures of the magnetic order that is given, and can change much with that order.", "The remaining notes are on the crystal's structure and ground state.", "r²SCAN puts the magnetic metals Cr, Fe and Co too low in energy beside many of their compounds, so one that has been made can seem unstable, most of all where that element is among its competing phases.", "r²SCAN can give a metal moments that are too large, or that the real one lacks, and can choose the wrong order."], "structure": {"cell": {"a": 4.217, "c": 2.973}, "sites": [["Ru", "2e", 0, 0.5, 0.5], ["Cr", "1a", 0, 0, 0], ["Al", "1c", 0.5, 0.5, 0]], "relaxed_in": "r²SCAN", "starting_structure": "a calculated one from the Open Quantum Materials Database"}, "values": {"plasma_frequency_eV": 3.42, "rms_fermi_velocity_1e5_m_per_s": 2.43, "resistivity_times_mean_free_path_1e-16_ohm_m2": 12.2, "lowest_plasma_frequency_eV": 3.2, "highest_plasma_frequency_eV": 3.81, "resistivity_times_mean_free_path_along_best_axis_1e-16_ohm_m2": 9.86, "resistivity_times_mean_free_path_along_worst_axis_1e-16_ohm_m2": 13.8}, "ground_state": {"method": "r²SCAN", "program": "dft", "energy_above_hull_meV_per_atom": 44, "magnetic_order": "antiferromagnetic"}, "notes_on_the_results": {"notes": ["The plasma frequency is 3.20 eV in the ab plane and 3.81 along c, with a root mean square of 3.42. On their own k-mesh, these sums have 1.00 states per eV and atom at the Fermi level.", "The resistivity times λ is 13.8 × 10⁻¹⁶ Ω m² in the ab plane and 9.86 along c, with a harmonic mean of 12.2.", "The remaining notes are on the crystal's structure and ground state.", "The crystal lies 44 meV per atom above another structure of this formula, one from OQMD in space group P4/mmm too but with its atoms arranged differently."]}, "run_times": {"this_property": ["r²SCAN single point with band energies, 8 runs (8 atoms, 2,048 k-points, spin-polarised): from 16 s (bands at 180 k-points) to 58 s (bands at 320 k-points) on 16 vCPUs, summing to 3.7 min.", "BoltzTraP2, band interpolation and Boltzmann transport, 4 runs (8 atoms, 20 bands): from 6 s (75 irreducible k-points) to 14 s (1,183 irreducible k-points) on 4 vCPUs (AMD EPYC), summing to 33 s.", "Together these used 61 vCPU-minutes."]}}